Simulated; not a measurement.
{"formula": "Cu4ZnFeGe2S8", "space_group": "Amm2", "property": "surface energy and band edges", "of": {"face": "(1 0 2)", "terminations": ["Cu (out of Cu2S2), with ZnGeS2 at 1.07 Å beneath it as cut", "CuS2 (out of Cu2S2), with FeGeS2 at 1.09 Å beneath it as cut"]}, "method": {"name": "r²SCAN on a slab", "program": "dft"}, "notes": ["The cut shares one plane's atoms unevenly between the two sides, and a face that ends in a whole plane can have very different values.", "The cut breaks 8.8 Cu–S (2.28 Å), 1.5 Ge–S (2.26 Å) and 1.5 Zn–S (2.35 Å) bonds per nm², for the two new faces together.", "The slab's two sides differ, so its energy and stress are their means, and any pair of numbers is in the order of the terminations.", "The slab is bare and stoichiometric. A learned potential (PET-OMat) chose its cut.", "The remaining notes are on the crystal's structure and ground state.", "r²SCAN can choose the wrong magnetic order, or give one to a crystal that really has none."], "caution": "Some of these results are doubtful; see the notes after them.", "values": {"mean_surface_energy_J_per_m2": null, "ionisation_energy_eV": null, "electron_affinity_eV": null}, "structure": {"cell": {"a": 7.487, "b": 7.488, "c": 10.534}, "sites": [["Cu", "8f", 0.2512, 0.2492, 0], ["Zn", "2a", 0, 0, 0.2499], ["Fe", "2b", 0.5, 0, 0.7504], ["Ge", "2a", 0, 0, 0.7513], ["Ge", "2b", 0.5, 0, 0.2488], ["S", "4c", 0.2459, 0, 0.8761], ["S", "4c", 0.258, 0, 0.3769], ["S", "4d", 0, 0.2422, 0.6224], ["S", "4e", 0.5, 0.2457, 0.1248]], "relaxed_in": "r²SCAN", "starting_structure": "a calculated one from the Materials Project", "slab": {"atoms": 160, "thickness_A": 21.5, "surface_cell": {"a": 9.89, "b": 14.49, "gamma": 106.9}}}, "ground_state": {"method": "r²SCAN", "program": "dft", "energy_above_hull_meV_per_atom": 2, "magnetic_order": "antiferromagnetic"}, "notes_on_the_results": {"notes": ["As cut, the slab has an electric field inside, from a polar cut or from charge that passes between its sides, and it wasn't relaxed. Another termination of this face needn't have one. Such a field tilts a slab's levels, and makes its energy depend on its thickness. So its figures are unreliable, and none is given as a value.", "The remaining notes are on the crystal's structure and ground state.", "Without a U, the gap in r²SCAN of a compound with moments on an open d shell can be several times too narrow."], "on_the_method": {"known_error": "None applies, since it gives no value."}}, "run_times": {"this_property": ["The learned potential PET-OMat, first guess at the structure, which DFT may not use (32 atoms): 15 s on 4 vCPUs (AMD EPYC).", "The learned potential PET-OMat, screening and relaxations of candidate slabs, 5 runs: from 58 s (at most 96 atoms, 1 face) to 5.9 min (at most 177 atoms, 6 faces) on 16 vCPUs (AMD EPYC), summing to 12 min.", "r²SCAN single point, 21 runs (spin-polarised): from 51 s (32 atoms, 54 k-points) to 15 min (96 atoms, 45 k-points, cell with vacuum) on 16 vCPUs, summing to 1.8 h.", "r²SCAN single point, 2 runs (160 atoms, spin-polarised, cell with vacuum): 16 min (25 k-points) and 20 min (24 k-points) on 32 vCPUs (Intel Xeon).", "r²SCAN relaxation in a fixed cell, 5 runs (spin-polarised, cell with vacuum): from 2.5 min (64 atoms, 8 k-points, 6 steps) to 6.6 min (96 atoms, 8 k-points, 6 steps) on 16 vCPUs (AMD EPYC), summing to 18 min.", "r²SCAN relaxation in a fixed cell, 2 runs (160 atoms, spin-polarised, cell with vacuum): 6.6 min (6 k-points, 6 steps) and 7.5 min (9 k-points, 5 steps) on 32 vCPUs (AMD EPYC).", "r²SCAN single point with band energies, 4 runs (spin-polarised): from 24 s (32 atoms, 18 k-points, bands at 1 k-point) to 18 min (160 atoms, 6 k-points, bands at 14 k-points, cell with vacuum) on 16 vCPUs (AMD EPYC), summing to 29 min.", "r²SCAN single point with band energies (160 atoms, 25 k-points, bands at 10 k-points, spin-polarised, cell with vacuum): 18 min on 32 vCPUs (Intel Xeon).", "HSE06 single point with band energies (32 atoms, 18 k-points, bands at 5 k-points, spin-polarised): 2.0 min on 32 vCPUs (AMD EPYC).", "HSE06 single point, 2 runs (spin-polarised, cell with vacuum): 14 min (64 atoms, 6 k-points) and 22 min (96 atoms, 4 k-points) on 16 vCPUs (AMD EPYC).", "HSE06 single point, out of memory (96 atoms, 4 k-points, spin-polarised, cell with vacuum): 15 s on 16 vCPUs (AMD EPYC).", "Together these used 91 vCPU-hours.", "These runs were for 5 cuts of its faces together."]}}